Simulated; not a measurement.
{"formula": "BaC2O2N2", "space_group": "R-3c", "property": "band gap under pressure", "method": {"name": "r²SCAN, from cells of slightly less and more volume with the shape and atoms relaxed, at 0 K", "program": "dft", "known_error": "In our tests of r²SCAN on nine mostly stiff crystals without moments, the gap's dE/d ln V was on average 1.0 eV from the measured one and its dE/dP 7 meV per GPa, though a soft crystal's error per GPa can be many times that."}, "notes": ["The remaining notes are on the crystal's structure and ground state.", "The gap in r²SCAN is typically 20 to 30% too narrow, by our tests."], "caution": "Some of these results are doubtful; see the notes after them.", "structure": {"cell": {"a": 7.101, "c": 40.674}, "sites": [["Ba", "6a", 0, 0, 0.25], ["Ba", "12c", 0, 0, 0.1498], ["C", "36f", 0.038, 0.2023, 0.4621], ["O", "36f", 0.0068, 0.2685, 0.703], ["N", "36f", 0.0391, 0.2107, 0.5385]], "relaxed_in": "r²SCAN", "starting_structure": "a calculated one from the Materials Project"}, "values": {"gap_slope_with_pressure_meV_per_GPa": 9.8, "gap_slope_with_log_volume_eV": -0.41, "least_direct_gap_slope_with_log_volume_eV": -0.32, "hydrostatic_bulk_modulus_GPa": 42.1}, "ground_state": {"method": "r²SCAN", "program": "dft", "energy_above_hull_meV_per_atom": 0, "band_gap_eV": 5.07, "magnetic_order": "none"}, "notes_on_the_results": {"notes": ["With 2% less and more volume (steps of 0.02 in ln V), and the shape and atoms relaxed, the pressure changes by +0.86 and −0.82 GPa, which is a bulk modulus of 42.1 GPa. Each 1% of volume changes a by 0.10% and c by 0.79%.", "The r²SCAN gap changes by +7 meV when squeezed and by −9 meV when stretched, so dE/d ln V is −0.41 eV and dE/dP is 9.8 meV per GPa.", "The least direct gap changes by +5 meV when squeezed and by −8 meV when stretched, so its dE/d ln V is −0.32 eV and its dE/dP is 7.6 meV per GPa.", "A slope of under 1 eV in the volume is within the method's error, so even its sign is unsure.", "The remaining notes are on the crystal's structure and ground state.", "An estimate puts this formula's other structure higher. It rests on a stored DFT result in the DFT code's r²SCAN+rVV10, shifted by a fit to the scale of the DFT code's r²SCAN. Only the shift depends on a structure that a learned potential relaxed."]}, "run_times": {"this_property": ["r²SCAN relaxation in a fixed cell, 7 runs (42 atoms, 81 k-points): from 14 s (1 step) to 29 s (6 steps) on 16 vCPUs (AMD EPYC), summing to 2.4 min.", "r²SCAN single point with band energies, 3 runs (42 atoms, 25 k-points, bands at 11 k-points): 11 to 13 s each on 16 vCPUs (AMD EPYC), summing to 35 s.", "Together these used 48 vCPU-minutes."]}}